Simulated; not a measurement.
{"formula": "Ru2Pt3", "space_group": "R-3m", "property": "surface energy and work function", "of": {"face": "(1 0 -1 1)", "termination": "Pt, with Ru at 0.49 Å, Pt at 0.95 Å and Ru at 1.41 Å beneath it as cut"}, "method": {"name": "r²SCAN on a slab", "program": "dft", "known_error": "In our r²SCAN tests, work functions were 0.2 eV too low on average and up to 0.7 (37 faces of 16 crystals), and five elements' mean surface energies within 21% of measurement; compounds' are untested."}, "notes": ["The surface stress is rough: in our test on one face of a metal, it went from 0.8 to 1.9 N/m with the mesh and the thickness.", "The cut breaks 25.8 Pt–Pt (2.72 to 2.86 Å), 16.1 Ru–Ru (2.58 to 2.72 Å) and 12.9 Ru–Pt (2.76 Å) bonds per nm², for the two new faces together.", "The slab is bare and stoichiometric. A learned potential (PET-OMat) chose its cut and starting positions, from which r²SCAN relaxed it. A reconstruction may have been missed, and no other thickness was tried.", "The values leave out spin–orbit coupling."], "values": {"surface_energy_J_per_m2": 2.44, "work_function_eV": 5.12, "tensile_surface_stress_averaged_over_directions_N_per_m": 3.0, "outer_atoms_move_out_from_slab_middle_A": {"Pt": -0.21}}, "structure": {"cell": {"a": 2.724, "c": 34.09}, "sites": [["Ru", "6c", 0, 0, 0.1966], ["Pt", "3a", 0, 0, 0], ["Pt", "6c", 0, 0, 0.4034]], "relaxed_in": "r²SCAN", "starting_structure": "a calculated one from the Alexandria database", "slab": {"atoms": 30, "thickness_A": 14.1, "surface_cell": {"a": 2.72, "b": 11.47, "gamma": 96.8}}}, "ground_state": {"method": "r²SCAN", "program": "dft", "energy_above_hull_meV_per_atom": 18, "magnetic_order": "none"}, "notes_on_the_results": {"notes": ["Another cut of this face gives 2.48 J/m²."]}, "run_times": {"this_property": ["The learned potential PET-OMat, first guess at the structure, which DFT may not use (5 atoms): 10 s on 4 vCPUs (Intel Xeon).", "The learned potential PET-OMat, screening and relaxations of candidate slabs, 3 runs (at most 112 atoms): from 35 s (1 face) to 77 s (14 faces) on 16 vCPUs, summing to 2.6 min.", "r²SCAN relaxation in a fixed cell (5 atoms, 196 k-points, cell with vacuum, 4 steps): 19 s on 4 vCPUs (AMD EPYC).", "r²SCAN single point, 2 runs (5 atoms): 9 s (400 k-points, cell with vacuum) and 40 s (2,400 k-points) on 4 vCPUs.", "r²SCAN relaxation in a fixed cell, 3 runs (cell with vacuum): from 1.8 min (30 atoms, 56 k-points, 6 steps) to 3.8 min (60 atoms, 28 k-points, 6 steps) on 16 vCPUs (Intel Xeon), summing to 7.9 min.", "r²SCAN single point, 4 runs: from 75 s (10 atoms, 1,680 k-points) to 2.8 min (60 atoms, 60 k-points, cell with vacuum) on 16 vCPUs (Intel Xeon), summing to 7.5 min.", "r²SCAN single point, 2 runs (5 atoms, 2,800 k-points): 2.0 to 2.1 min each on 4 vCPUs (Intel Xeon).", "Together these used 5.2 vCPU-hours.", "These runs were for 4 cuts of its faces together."]}}